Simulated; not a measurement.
{"material": "amorphous Mg₀.₇Al₀.₃O₁.₁₅ on monolayer MoS₂", "family": "amorphous insulators on monolayer channels", "design": {"channel": "MoS2", "host": "Mg", "guest": "Al", "share": 0.3, "nitrogen": 0}, "what": "one periodic stack of amorphous Mg₀.₇Al₀.₃O₁.₁₅ and monolayer MoS₂, with two interfaces", "formula": "Al20Mg46Mo12H8O80S24", "method": "A stack is periodic, with one perfect trigonal prismatic sheet of 12 formula units between the two faces of a film of the insulator. The film was melted and quenched alone by the learned potential PET-MAD, with every mass set to 25 u, and four hydrogens on each face, which extra anions balance (two H₂O in an oxide). Restraints kept it within 21 Å, the anions apart, and each hydrogen on an anion near its face. That potential, with D3's dispersion, laid the sheet on the film and set the stack's height. Then r²SCAN+rVV10 relaxed its atoms for up to about eight steps at Γ, and r²SCAN at one other k-point lined up the sheet and the film's middle by the potentials at their atoms. The insulator's edges are medians over 6 cells of the glass alone, which PET-MAD quenched and r²SCAN relaxed. They are from PBE0 with 1/ε∞ of exact exchange, in one snapshot of PET-MAD's zero-point and 300 K vibrations. The sheet is cut from the 2H crystal, as r²SCAN+rVV10 relaxes that. Its edges are the free sheet's in HSE06, each moved as spin–orbit coupling moves r²SCAN's. The code is our DFT code, but for the crystal, the spin–orbit shifts and the glass's ε∞, which are VASP's.", "check_against_measurements": {"summary": "This method failed its check, against 20 barriers for holes by photoemission on MoS₂ and WS₂ of one or more layers. A change of insulator was 1.31 eV off (root mean square), where 0.5 was allowed and predicting no change gives 1.28. The values were 1.0 eV off, and the worst, one each of TiO₂ and ZnO, 2.5 eV. Three changes of channel on silica were 0.95 eV off, against 0.57. Six conduction edges by internal photoemission were from 0.4 eV too low to 1.4 eV too high. These figures are from before hydrogen was tethered to the anions in the melt. The channel's gap, which the barrier for electrons subtracts, is unchecked, as are the density, the permittivity and the bonds.", "properties": {}}, "caveats": ["The barriers rest on the dipoles of the film's faces, which the potential and the assumed amount of hydrogen set, and the standard errors leave that out. The potential feels no long-range field, and nothing keeps a film unpolarised. So a stack's barriers are for the film's middle, between faces whose own can differ by 2 eV. An insulator that is grown on a sheet may meet it quite differently, and its screening of the sheet's gap isn't included.", "A stack has a gap if r²SCAN gives it over 0.3 eV at its one k-point. The others are averaged in, and the mean is unsound if they are the majority.", "By our own rule, a cell is partly crystallised if its cations' strongest Bragg peak is over half a perfect crystal's. Glassy ones have 0.15 to 0.4 of it, and some lie between.", "The hybrid's gaps of these glasses can miss those of real films by about 2 eV either way. Silica's is 9.9 eV against a measured 8.9 (Afanas'ev and Stesmans, 2000).", "The quick quench leaves defects in some films, such as molecules of water, or silicon with under four anions."], "this_stack": {"electron_barrier_ev": 3.108, "hole_barrier_ev": 0.949, "r2scan_gap_at_one_k_point_ev": 1.364}, "mean_of_all_stacks": {"electron_barrier_ev": 3.014, "hole_barrier_ev": 1.044, "percent_with_a_gap": 100.0}, "partly_crystallised": false, "strongest_bragg_peak_of_the_cations": 0.196, "closest_pair_across_without_hydrogen": {"atoms": "S–O", "angstrom": 2.69}, "hydrogens_on_no_anion": 0, "oxygens_with_two_or_more_hydrogens": 0, "quench_ps": 14.7, "structure_from_learned_potential": {"lattice_angstrom": [[11.0, 0.0, 0.0], [-5.5, 9.526, 0.0], [0.0, 0.0, 26.271]], "sites_fractional": [["Mo", 0.1448, 0.6303, 0.0661], ["S", 0.8128, 0.2988, 0.0077], ["S", 0.8097, 0.2943, 0.1264], ["Mo", 0.3124, 0.9642, 0.0656], ["S", 0.9763, 0.6267, 0.0081], ["S", 0.9798, 0.6325, 0.1257], ["Mo", 0.1468, 0.1313, 0.0655], ["S", 0.8146, 0.7986, 0.0062], ["S", 0.8134, 0.798, 0.1234], ["Mo", 0.3108, 0.4626, 0.0642], ["S", 0.9802, 0.1342, 0.007], ["S", 0.9789, 0.1293, 0.1248], ["Mo", 0.4773, 0.7966, 0.0642], ["S", 0.1426, 0.4636, 0.0065], ["S", 0.1471, 0.4649, 0.1248], ["Mo", 0.4791, 0.297, 0.0656], ["S", 0.147, 0.9654, 0.0065], ["S", 0.1464, 0.9647, 0.1248], ["Mo", 0.6452, 0.6297, 0.0649], ["S", 0.3129, 0.2964, 0.0057], ["S", 0.3136, 0.2987, 0.1241], ["Mo", 0.813, 0.9653, 0.0648], ["S", 0.4788, 0.63, 0.005], ["S", 0.476, 0.6286, 0.1226], ["Mo", 0.6445, 0.1313, 0.0652], ["S", 0.3092, 0.7965, 0.006], ["S", 0.3133, 0.7979, 0.1245], ["Mo", 0.8112, 0.4629, 0.0675], ["S", 0.4784, 0.1307, 0.0061], ["S", 0.4783, 0.1307, 0.1247], ["Mo", 0.9808, 0.7976, 0.0654], ["S", 0.6466, 0.4617, 0.0074], ["S", 0.6437, 0.4654, 0.1254], ["Mo", 0.9786, 0.2979, 0.0667], ["S", 0.6459, 0.9655, 0.0055], ["S", 0.6444, 0.9644, 0.1227], ["Mg", 0.9881, 0.4184, 0.4885], ["Mg", 0.6242, 0.2891, 0.5241], ["Mg", 0.5759, 0.9655, 0.3146], ["O", 0.3555, 0.6156, 0.2658], ["O", 0.891, 0.1349, 0.5758], ["Mg", 0.3688, 0.3784, 0.5518], ["O", 0.0378, 0.7729, 0.9051], ["O", 0.8299, 0.8536, 0.3802], ["O", 0.3682, 0.9499, 0.4379], ["Mg", 0.9166, 0.2241, 0.815], ["O", 0.7407, 0.5541, 0.677], ["Mg", 0.5444, 0.9446, 0.4226], ["O", 0.187, 0.3083, 0.2317], ["Al", 0.3112, 0.8532, 0.7836], ["O", 0.6989, 0.0546, 0.3749], ["O", 0.705, 0.6213, 0.9011], ["O", 0.9978, 0.9753, 0.457], ["Mg", 0.9396, 0.3359, 0.5889], ["O", 0.8582, 0.5624, 0.4136], ["O", 0.6326, 0.7856, 0.2023], ["Al", 0.7912, 0.9004, 0.7979], ["O", 0.762, 0.8241, 0.6318], ["O", 0.6081, 0.4272, 0.3607], ["Mg", 0.5514, 0.723, 0.6106], ["Mg", 0.7314, 0.6357, 0.3857], ["Mg", 0.1444, 0.2567, 0.4705], ["O", 0.9481, 0.0675, 0.7842], ["Mg", 0.525, 0.7453, 0.782], ["O", 0.3876, 0.9255, 0.8428], ["O", 0.5768, 0.2789, 0.6202], ["Mg", 0.3994, 0.3126, 0.3752], ["O", 0.4576, 0.7496, 0.449], ["Al", 0.8688, 0.1982, 0.3891], ["O", 0.7694, 0.4074, 0.2528], ["O", 0.3274, 0.9828, 0.7395], ["Mg", 0.1159, 0.1345, 0.84], ["O", 0.4456, 0.1079, 0.5407], ["O", 0.0232, 0.9762, 0.5708], ["O", 0.4624, 0.3985, 0.7154], ["Mg", 0.0152, 0.6826, 0.5577], ["O", 0.0383, 0.5223, 0.5554], ["Mg", 0.1605, 0.9214, 0.6743], ["Al", 0.1747, 0.3547, 0.3631], ["O", 0.9651, 0.255, 0.4478], ["Mg", 0.3159, 0.3712, 0.6619], ["Mg", 0.7781, 0.7444, 0.6978], ["Mg", 0.8767, 0.8034, 0.8975], ["O", 0.975, 0.8665, 0.7197], ["O", 0.635, 0.8231, 0.3015], ["Mg", 0.2289, 0.5482, 0.5717], ["Al", 0.3331, 0.4411, 0.2652], ["O", 0.7907, 0.6789, 0.308], ["Mg", 0.3022, 0.5539, 0.4543], ["O", 0.24, 0.4289, 0.5163], ["O", 0.9888, 0.0097, 0.895], ["O", 0.6508, 0.8878, 0.8328], ["Mg", 0.027, 0.5585, 0.385], ["O", 0.3873, 0.7764, 0.7473], ["O", 0.6083, 0.9472, 0.5668], ["O", 0.9585, 0.1229, 0.6749], ["Mg", 0.4494, 0.9335, 0.6888], ["Mg", 0.9623, 0.7631, 0.4432], ["Al", 0.4004, 0.1488, 0.6013], ["Mg", 0.7934, 0.8927, 0.4479], ["O", 0.1881, 0.1104, 0.7088], ["Al", 0.8025, 0.8464, 0.315], ["Mg", 0.9517, 0.4184, 0.299], ["O", 0.6372, 0.2755, 0.7234], ["O", 0.0478, 0.6281, 0.3054], ["O", 0.1364, 0.3791, 0.6236], ["Mg", 0.7548, 0.2255, 0.2282], ["O", 0.5171, 0.5172, 0.255], ["Mg", 0.6132, 0.4753, 0.6145], ["Mg", 0.9985, 0.7707, 0.3116], ["Al", 0.5296, 0.8129, 0.512], ["Mg", 0.0811, 0.5532, 0.7693], ["Mg", 0.7522, 0.3267, 0.7852], ["Mg", 0.2477, 0.6738, 0.3101], ["Mg", 0.6597, 0.4875, 0.2877], ["O", 0.0987, 0.5882, 0.6974], ["O", 0.5949, 0.2753, 0.4469], ["O", 0.0949, 0.8389, 0.3794], ["O", 0.2905, 0.1096, 0.3831], ["Al", 0.675, 0.6176, 0.5174], ["Al", 0.5403, 0.6918, 0.2551], ["O", 0.2915, 0.2263, 0.6061], ["Mg", 0.5894, 0.0149, 0.8499], ["Mg", 0.2021, 0.8801, 0.866], ["O", 0.9123, 0.2471, 0.2635], ["Mg", 0.0044, 0.8065, 0.7877], ["O", 0.2987, 0.2526, 0.7979], ["Mg", 0.933, 0.5679, 0.664], ["O", 0.1382, 0.4835, 0.3451], ["Mg", 0.6606, 0.5896, 0.8294], ["O", 0.9788, 0.9616, 0.2954], ["O", 0.791, 0.2704, 0.5275], ["O", 0.8212, 0.6659, 0.5585], ["O", 0.5845, 0.7017, 0.5371], ["Al", 0.0083, 0.0465, 0.722], ["O", 0.6881, 0.9741, 0.4787], ["Mg", 0.0732, 0.1665, 0.607], ["Al", 0.273, 0.1012, 0.7649], ["O", 0.2799, 0.3822, 0.4168], ["O", 0.7204, 0.4906, 0.7842], ["Al", 0.6319, 0.4318, 0.7257], ["Al", 0.2848, 0.945, 0.3789], ["Mg", 0.2518, 0.7755, 0.4776], ["Al", 0.8983, 0.8164, 0.5987], ["O", 0.102, 0.8237, 0.5023], ["Mg", 0.052, 0.0116, 0.379], ["O", 0.2921, 0.342, 0.3203], ["Mg", 0.0278, 0.358, 0.6928], ["O", 0.5879, 0.0585, 0.2492], ["O", 0.8592, 0.3594, 0.6509], ["O", 0.943, 0.3619, 0.7639], ["O", 0.573, 0.4386, 0.5352], ["Al", 0.3642, 0.4164, 0.7663], ["O", 0.0122, 0.7603, 0.6279], ["Al", 0.6796, 0.2389, 0.6637], ["O", 0.085, 0.2925, 0.8555], ["O", 0.4091, 0.7638, 0.6412], ["Mg", 0.025, 0.1617, 0.2788], ["O", 0.1339, 0.5851, 0.448], ["O", 0.4795, 0.5603, 0.8028], ["O", 0.1605, 0.9875, 0.8152], ["Mg", 0.4192, 0.9055, 0.5871], ["O", 0.6368, 0.0642, 0.664], ["Al", 0.7172, 0.3837, 0.4009], ["Al", 0.102, 0.9893, 0.5108], ["O", 0.0166, 0.1864, 0.3581], ["O", 0.7351, 0.1944, 0.8353], ["Al", 0.7517, 0.0916, 0.5328], ["O", 0.3375, 0.9869, 0.6343], ["Mg", 0.3933, 0.1274, 0.4674], ["O", 0.2429, 0.1603, 0.4984], ["O", 0.8446, 0.3451, 0.3699], ["O", 0.6975, 0.8207, 0.7416], ["O", 0.249, 0.4456, 0.725], ["O", 0.8403, 0.7824, 0.8229], ["Mg", 0.7747, 0.0181, 0.6373], ["O", 0.3475, 0.7512, 0.5371], ["O", 0.1341, 0.7316, 0.8012], ["O", 0.7447, 0.693, 0.4588], ["Mg", 0.2912, 0.629, 0.6921], ["O", 0.4564, 0.5167, 0.6156], ["O", 0.3693, 0.8768, 0.3376], ["H", 0.8196, 0.4774, 0.227], ["H", 0.1484, 0.3313, 0.2029], ["H", 0.68, 0.8851, 0.2079], ["H", 0.5041, 0.0219, 0.229], ["H", 0.013, 0.6803, 0.9159], ["H", 0.9732, 0.065, 0.9196], ["H", 0.1143, 0.35, 0.8853], ["H", 0.6467, 0.5702, 0.9292]]}, "structure_after_r2scan": {"lattice_angstrom": [[11.0, 0.0, 0.0], [-5.5, 9.526, 0.0], [0.0, 0.0, 26.271]], "sites_fractional": [["Mo", 0.1256, 0.6146, 0.0657], ["S", 0.7938, 0.2833, 0.0064], ["S", 0.7899, 0.2787, 0.1258], ["Mo", 0.2922, 0.9478, 0.0652], ["S", 0.9573, 0.6122, 0.0069], ["S", 0.9597, 0.616, 0.1255], ["Mo", 0.1262, 0.115, 0.0655], ["S", 0.7946, 0.7837, 0.0057], ["S", 0.7939, 0.782, 0.1238], ["Mo", 0.2924, 0.4473, 0.0643], ["S", 0.96, 0.1175, 0.0067], ["S", 0.9589, 0.1138, 0.1254], ["Mo", 0.4587, 0.7809, 0.0644], ["S", 0.1239, 0.4472, 0.006], ["S", 0.1275, 0.4489, 0.1248], ["Mo", 0.4585, 0.281, 0.065], ["S", 0.1267, 0.9495, 0.006], ["S", 0.1263, 0.9482, 0.125], ["Mo", 0.6261, 0.6154, 0.0649], ["S", 0.2917, 0.28, 0.0051], ["S", 0.2939, 0.282, 0.1242], ["Mo", 0.7928, 0.9491, 0.065], ["S", 0.4594, 0.6142, 0.0048], ["S", 0.4577, 0.6135, 0.1233], ["Mo", 0.625, 0.115, 0.0644], ["S", 0.2907, 0.7805, 0.0055], ["S", 0.2936, 0.7816, 0.1246], ["Mo", 0.792, 0.448, 0.0667], ["S", 0.458, 0.1143, 0.0052], ["S", 0.4588, 0.1147, 0.1244], ["Mo", 0.9604, 0.782, 0.065], ["S", 0.6265, 0.447, 0.0067], ["S", 0.6239, 0.4487, 0.1251], ["Mo", 0.9589, 0.2815, 0.0663], ["S", 0.626, 0.9487, 0.0048], ["S", 0.6243, 0.9493, 0.1228], ["Mg", 0.9903, 0.4252, 0.4872], ["Mg", 0.6293, 0.2931, 0.5229], ["Mg", 0.5764, 0.9642, 0.3161], ["O", 0.3554, 0.6169, 0.2639], ["O", 0.8985, 0.1433, 0.5762], ["Mg", 0.3798, 0.393, 0.5544], ["O", 0.0474, 0.7704, 0.9084], ["O", 0.83, 0.8543, 0.379], ["O", 0.3703, 0.9542, 0.4363], ["Mg", 0.921, 0.2259, 0.816], ["O", 0.7476, 0.5587, 0.6775], ["Mg", 0.5515, 0.955, 0.4244], ["O", 0.1877, 0.3115, 0.2297], ["Al", 0.3162, 0.8568, 0.7836], ["O", 0.7029, 0.0569, 0.3748], ["O", 0.717, 0.6198, 0.9021], ["O", 0.9964, 0.97, 0.4561], ["Mg", 0.9458, 0.3435, 0.5888], ["O", 0.8604, 0.5628, 0.4125], ["O", 0.6218, 0.7837, 0.1986], ["Al", 0.7947, 0.9011, 0.7983], ["O", 0.7691, 0.8316, 0.6323], ["O", 0.6092, 0.4274, 0.3598], ["Mg", 0.5585, 0.7292, 0.6109], ["Mg", 0.7335, 0.6364, 0.3851], ["Mg", 0.1551, 0.2687, 0.4714], ["O", 0.9511, 0.0683, 0.7853], ["Mg", 0.5264, 0.7456, 0.7842], ["O", 0.393, 0.9279, 0.843], ["O", 0.5824, 0.2839, 0.6212], ["Mg", 0.3991, 0.3119, 0.3745], ["O", 0.468, 0.7581, 0.4487], ["Al", 0.8729, 0.2018, 0.3897], ["O", 0.7685, 0.4094, 0.2522], ["O", 0.3317, 0.9864, 0.7401], ["Mg", 0.1199, 0.1323, 0.8416], ["O", 0.4512, 0.1123, 0.5409], ["O", 0.028, 0.9821, 0.5706], ["O", 0.4688, 0.4028, 0.718], ["Mg", 0.0216, 0.6894, 0.5582], ["O", 0.0436, 0.5282, 0.5546], ["Mg", 0.1664, 0.9287, 0.6736], ["Al", 0.177, 0.3594, 0.3632], ["O", 0.9742, 0.2634, 0.4473], ["Mg", 0.3256, 0.3772, 0.6632], ["Mg", 0.7822, 0.7484, 0.6975], ["Mg", 0.8874, 0.8035, 0.8977], ["O", 0.979, 0.8716, 0.7199], ["O", 0.6391, 0.8265, 0.298], ["Mg", 0.2342, 0.5568, 0.5711], ["Al", 0.3329, 0.4427, 0.2647], ["O", 0.7922, 0.6805, 0.3065], ["Mg", 0.3107, 0.563, 0.454], ["O", 0.2521, 0.4395, 0.5166], ["O", 0.0041, 0.0082, 0.9006], ["O", 0.6573, 0.8917, 0.8342], ["Mg", 0.0345, 0.5702, 0.3843], ["O", 0.3909, 0.7778, 0.748], ["O", 0.6158, 0.9534, 0.5668], ["O", 0.9649, 0.1304, 0.676], ["Mg", 0.4545, 0.9375, 0.6886], ["Mg", 0.9641, 0.7638, 0.4436], ["Al", 0.4065, 0.1551, 0.6014], ["Mg", 0.7926, 0.891, 0.4471], ["O", 0.1935, 0.1161, 0.7099], ["Al", 0.8046, 0.8479, 0.3141], ["Mg", 0.957, 0.4201, 0.2996], ["O", 0.646, 0.2819, 0.7244], ["O", 0.0487, 0.6297, 0.3012], ["O", 0.1457, 0.3879, 0.6243], ["Mg", 0.7538, 0.2287, 0.2308], ["O", 0.5168, 0.518, 0.2534], ["Mg", 0.6253, 0.4823, 0.6143], ["Mg", 0.0007, 0.7725, 0.3098], ["Al", 0.5366, 0.8196, 0.5123], ["Mg", 0.0963, 0.5583, 0.7686], ["Mg", 0.7633, 0.3354, 0.7856], ["Mg", 0.2483, 0.6775, 0.3075], ["Mg", 0.6597, 0.4893, 0.2872], ["O", 0.1058, 0.595, 0.6972], ["O", 0.5972, 0.2742, 0.4456], ["O", 0.0955, 0.8329, 0.3787], ["O", 0.2847, 0.1074, 0.379], ["Al", 0.6795, 0.622, 0.5175], ["Al", 0.5394, 0.6919, 0.2537], ["O", 0.2981, 0.233, 0.606], ["Mg", 0.5951, 0.0204, 0.8484], ["Mg", 0.2062, 0.8799, 0.8655], ["O", 0.9198, 0.2536, 0.26], ["Mg", 0.008, 0.807, 0.7867], ["O", 0.3009, 0.2547, 0.7997], ["Mg", 0.9394, 0.5735, 0.6646], ["O", 0.1415, 0.4887, 0.3443], ["Mg", 0.6676, 0.594, 0.8297], ["O", 0.9801, 0.9635, 0.294], ["O", 0.797, 0.2765, 0.527], ["O", 0.8254, 0.6712, 0.559], ["O", 0.5886, 0.7056, 0.5371], ["Al", 0.0139, 0.052, 0.7226], ["O", 0.6967, 0.9819, 0.4788], ["Mg", 0.081, 0.1742, 0.607], ["Al", 0.2777, 0.105, 0.7657], ["O", 0.2855, 0.3888, 0.416], ["O", 0.7304, 0.4989, 0.7845], ["Al", 0.6393, 0.4374, 0.7265], ["Al", 0.2851, 0.9457, 0.3775], ["Mg", 0.255, 0.7818, 0.4775], ["Al", 0.9039, 0.8228, 0.5988], ["O", 0.1067, 0.8283, 0.5024], ["Mg", 0.0546, 0.0125, 0.3791], ["O", 0.292, 0.3439, 0.3196], ["Mg", 0.0317, 0.3591, 0.6927], ["O", 0.5878, 0.0624, 0.2513], ["O", 0.8654, 0.3644, 0.6515], ["O", 0.9544, 0.3675, 0.7657], ["O", 0.579, 0.443, 0.5351], ["Al", 0.3698, 0.4199, 0.7682], ["O", 0.0173, 0.7662, 0.6283], ["Al", 0.6854, 0.2439, 0.6644], ["O", 0.074, 0.2753, 0.8635], ["O", 0.4153, 0.7695, 0.6409], ["Mg", 0.0285, 0.164, 0.2792], ["O", 0.1403, 0.5922, 0.4473], ["O", 0.4822, 0.5614, 0.8067], ["O", 0.1643, 0.988, 0.8154], ["Mg", 0.4265, 0.9138, 0.5865], ["O", 0.6436, 0.0695, 0.6653], ["Al", 0.7198, 0.3842, 0.3997], ["Al", 0.1029, 0.9921, 0.5099], ["O", 0.0186, 0.191, 0.3571], ["O", 0.7415, 0.2019, 0.8366], ["Al", 0.7591, 0.0982, 0.5331], ["O", 0.344, 0.9936, 0.6346], ["Mg", 0.3958, 0.1289, 0.4686], ["O", 0.2436, 0.1607, 0.496], ["O", 0.8466, 0.3456, 0.3685], ["O", 0.698, 0.8154, 0.7436], ["O", 0.2556, 0.4523, 0.7276], ["O", 0.8477, 0.7871, 0.8245], ["Mg", 0.7815, 0.0256, 0.6373], ["O", 0.3541, 0.7591, 0.5363], ["O", 0.1394, 0.7333, 0.8022], ["O", 0.7468, 0.6925, 0.4583], ["Mg", 0.2975, 0.6323, 0.6911], ["O", 0.4689, 0.5238, 0.6179], ["O", 0.368, 0.8786, 0.3351], ["H", 0.8311, 0.4868, 0.2305], ["H", 0.1352, 0.3399, 0.2083], ["H", 0.6767, 0.8818, 0.2068], ["H", 0.496, 0.0354, 0.2385], ["H", 0.0157, 0.6716, 0.9086], ["H", 0.9793, 0.0701, 0.9176], ["H", 0.135, 0.3634, 0.8792], ["H", 0.6639, 0.5557, 0.9286]]}, "definitions": "The barrier for holes is the channel's valence edge less the insulator's, and that for electrons is the insulator's conduction edge less the channel's. By our own rule, the glass's valence edge passes over one filled level for every 20 anions, which in oxides usually puts it 0.2 to 0.7 eV under the highest, and with nitrogen can put it further. Its conduction edge passes over up to as many empty levels that are spread over fewer than ten atoms.", "run_times": ["r²SCAN and HSE06 on the channel in our DFT code, 2 runs (3 to 12 atoms): 8 to 30 s each on 16 vCPUs (AMD EPYC, Intel Xeon).", "melt, quench and vibrations of the glass with PET-MAD, 6 runs (129 atoms): 3,215 to 3,412 s each on 4 vCPUs (AMD EPYC).", "r²SCAN relaxation of the glass in our DFT code, 6 runs (129 atoms): 93 to 545 s each on 16 vCPUs (AMD EPYC, Intel Xeon).", "levels of the glass in our DFT code, once with HSE06 and twice with dielectric-dependent PBE0, 6 runs (129 atoms): 276 to 616 s each on 16 vCPUs (AMD EPYC, Intel Xeon).", "melt and quench of the film with PET-MAD, 16 runs (154 atoms): 995 to 3,412 s each on 4 vCPUs (AMD EPYC, Intel Xeon).", "relaxation of the sheet on the film with PET-MAD and D3, 16 runs (190 atoms): 307 to 845 s each on 4 vCPUs (AMD EPYC, Intel Xeon).", "r²SCAN+rVV10 relaxation of the stack in our DFT code, 16 runs (190 atoms): 71 to 178 s each on 16 vCPUs (AMD EPYC, Intel Xeon)."]}